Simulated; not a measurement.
{"molecule": "RuH2(CO)2", "what": "How dicarbonyldihydridoruthenium ionises, takes up an electron and breaks into ions, in the gas", "formula": "C2H2O2Ru", "ligands": {"CO": "carbonyl"}, "about": "Each species is calculated as one molecule in vacuum, in its lowest form found. Molecules are chosen to fill series, and some have never been made.", "series": ["The ions of Ru(CO)2X2, in the gas", "The ions of RuHₙ(CO)2, in the gas", "The ions of RuH2(CO)ₙ, in the gas", "Ions by the loss of X from Ru(CO)2X2, in the gas", "Ions by the loss of H from RuH2(CO)ₙ, in the gas", "Ions by the loss of CO from Ru(CO)2X2, in the gas", "Ions by the loss of CO from RuHₙ(CO)2, in the gas", "Ions by the loss of CO from RuH2(CO)ₙ, in the gas"], "method": {"program": "PySCF 2.15.1, with density fitting. Our own code converges most of its orbitals, by direct minimisation, moves the atoms, and does some of its sums in a faster order.", "structures": "Relaxed in ωB97X-D3(BJ) and def2-TZVP (def2-SVP on C and H past 12 atoms), with core potentials beyond Kr, and with diffuse s and p functions for an anion. Differences of its forces gave the harmonic vibrations. Hirshfeld's charges and spins rest on spherical, spin-restricted Hartree–Fock atoms in their ground configurations, with fractional fillings.", "search": "A neutral's shapes, conformers and spins were searched with the learned potential OrbMol-v2, and then with DFT. Each ion was relaxed in its likely spins, first in def2-SVP, from the neutral's structure, from forms that the potential proposed and, with up to 8 atoms, from stretched and bent ones. It's the lowest form that any start reached, even if its bonds changed. Other isomers weren't searched for, and may lie lower.", "energies": "Differences of single points on those structures, with all electrons and scalar relativity (X2C), in x2c-TZVPPall with diffuse s, p and d functions (on H, x2c-TZVPall with a diffuse s). Each electronic state is the lowest found in ωB97X-D3(BJ), and the other methods start from it. Open shells are unrestricted, and so is a singlet where that was found to lower it. The main method is ωB97M-V, whose VV10 term is added after convergence, and B2GP-PLYP is a double hybrid. Each species has the spin that is lowest in ωB97M-V, unless all three other functionals put another lower. PBE0, and r²SCAN more so, tend to spread a hole or an extra electron too widely, which makes such ions too stable. An anion counts only if it holds its electron, in ωB97M-V and at its own structure, since the energy of one that doesn't depends on the basis.", "CCSD(T)": "On BHandHLYP's determinant of the same state, in x2c-QZVPPall with diffuse s to f functions (on H, x2c-TZVPPall with diffuse s and p). The empty orbitals are cut to the natural ones with fillings over about 10⁻⁴, and MP2 adds the rest. The valence is correlated, with the outer core of groups 1 to 12 and the filled d shell of groups 13 and 14. It isn't extrapolated to a complete basis.", "shared_terms": "Every method's value includes the same spin–orbit shift, from two-component X2C with Boettger's screening, in a split-valence basis, with 30% exact and 70% non-collinear Slater exchange, whose spin part is scaled where a transition metal's spin would otherwise change. In tests that scaling itself lowered a state by up to 0.14 eV (2% of an ionisation energy), and which states had it isn't recorded. The shift can also miss much of a degenerate level's lowering, which matters most in small radicals of heavy metals. Adiabatic values and thresholds are for 0 K, with the same unscaled zero-point energies. Vertical ones have none. An affinity is positive where the anion lies below the neutral.", "neutrals_whose_search_was_refined_in_PBE0-D3(BJ)_in_dft": ["RuH(CO)2", "CO"]}, "checks_against_measurements": ["On 24 measured vertical ionisation energies of transition metals' compounds (d⁰ and d¹⁰ halides and oxides, metallocenes and two carbonyls), ωB97M-V is off by a mean of 0.22 eV (2.3%), which passes the limit of 5% that was set beforehand, as do its trends. It had no case like this one, so this counts as unchecked.", "On 23 measured adiabatic ionisation energies of transition metals' compounds (small oxides, carbonyls, Cp compounds and three monofluorides), ωB97M-V is off by a mean of 0.22 eV (2.9%), which passes the limit of 5% that was set beforehand, as do its trends. It had no case like this one, so this counts as unchecked.", "On 36 measured adiabatic electron affinities of transition metals' compounds (mostly oxides and carbonyls, with only two halides), ωB97M-V is off by a mean of 0.20 eV (9.8%), which passes the limit of 12% that was set beforehand, as do its trends. It had no case like this one, so this counts as unchecked.", "On 14 measured vertical detachment energies (two thirds of them of metal halides' closed-shell anions), ωB97M-V is off by a mean of 0.13 eV (2.7%), but that is too few to judge. It gave no value for 1 more. Its mean signed error is -2.0%, and its largest is 0.22 eV. Its differences between related molecules are 17% off, and 5 of the 5 that are clearly not zero have the right sign. The other methods' mean errors are PBE0-D3(BJ) 11.1% on 14, r²SCAN-D4 15.0% on 14, B2GP-PLYP-D3(BJ) 5.4% on 14, CCSD(T) 1.2% on 14.", "On 16 measured thresholds of dissociative ionisation (of halomethanes, three hydrides and three carbonyls), ωB97M-V is off by a mean of 0.25 eV (2.1%), which passes the limit of 3% that was set beforehand, as do its trends. It had no case like this one, so this counts as unchecked.", "Vertical affinities and the other thresholds have no check of their own."], "check_of_the_search": "120 of these molecules, of up to 25 atoms, were drawn at random and calculated again from other starts, with twice the search. Of 63 main-group ones, 59 kept their ionisation energies and adiabatic affinity within 0.05 eV (about 0.5% of an ionisation energy), and in 1 a value changed by over 0.2 eV or only one search found the ion. Of 57 with a transition metal, 54 kept their ionisation energies and adiabatic affinity within 0.05 eV (about 0.5% of an ionisation energy), and in none a value changed by over 0.2 eV or only one search found the ion.", "check_in_a_second_code": "Psi4 1.11 repeated ωB97M-V's single points for 56 small molecules drawn at random, from its own first guess and with no search for the electronic state. Of 99 adiabatic ionisation energies and affinities, 88 agree within 0.02 eV (about 0.2% of an ionisation energy, or 1% of an affinity), and 9 differ by over 0.1 eV. In 8 of those Psi4's total energies are the higher, as they would be if it stopped in a higher state. The median difference is 0.3 meV. ", "doubts": ["Some of these results are doubtful; see the notes after them."], "ionisation": {"vertical_ionisation_energy": {"eV": {"ωB97M-V": 8.6, "PBE0-D3(BJ)": 8.7, "r²SCAN-D4": 8.8, "B2GP-PLYP-D3(BJ)": 8.81, "CCSD(T)": 8.72}, "agreement": "They agree on its sign, and span 0.21 eV (2% of ωB97M-V's).", "of_which_eV": {"spin–orbit": -0.01}}, "adiabatic_ionisation_energy": {"the_ion_is": "rearranged", "eV": {"ωB97M-V": 7.95, "PBE0-D3(BJ)": 8.16, "r²SCAN-D4": 8.41, "B2GP-PLYP-D3(BJ)": 8.34, "CCSD(T)": 8.26}, "agreement": "They agree on its sign, and span 0.46 eV (6% of ωB97M-V's).", "of_which_eV": {"zero-point": -0.01, "spin–orbit": -0.01}}, "the_ion's_relaxation_from_the_neutral's_structure_in_ωB97M-V_eV": -0.64, "the_orbital_that_is_emptied_in_ωB97M-V": {"percent_on": {"Ru 4d": 99}, "rms_radius_Å": 1.1, "without_that_electron_it_is_a": "doublet"}, "notes": ["RuH2(CO)2⁺ has 1 new H–H contact at a bonding distance (0.93 Å).", "A spectrum is unlikely to show the adiabatic value, since that form is so unlike the neutral, and a barrier may lie between them.", "In the search's def2-SVP, the lowest form with the neutral's bonds is a doublet 0.7 eV higher, which may not be a minimum."]}, "attachment": {"vertical_electron_affinity": {"eV": {"ωB97M-V": 0.79, "PBE0-D3(BJ)": 0.91, "r²SCAN-D4": 1.0, "B2GP-PLYP-D3(BJ)": 0.89, "CCSD(T)": 0.87}, "agreement": "They agree on its sign, and span 0.21 eV (27% of ωB97M-V's).", "of_which_eV": {"spin–orbit": 0.01}}, "adiabatic_electron_affinity": {"eV": {"ωB97M-V": 1.4, "PBE0-D3(BJ)": 1.5, "r²SCAN-D4": 1.6, "B2GP-PLYP-D3(BJ)": 1.57, "CCSD(T)": 1.47}, "agreement": "They agree on its sign, and span 0.20 eV (14% of ωB97M-V's).", "of_which_eV": {"zero-point": 0.09, "spin–orbit": 0.01}}, "anion's_vertical_detachment_energy": {"eV": {"ωB97M-V": 3.41, "PBE0-D3(BJ)": 3.5, "r²SCAN-D4": 3.64, "B2GP-PLYP-D3(BJ)": 3.79, "CCSD(T)": 3.59}, "agreement": "They agree on its sign, and span 0.38 eV (11% of ωB97M-V's).", "of_which_eV": {"spin–orbit": -0.01}}, "the_ion's_relaxation_from_the_neutral's_structure_in_ωB97M-V_eV": -0.53, "the_extra_electron's_orbital_in_the_relaxed_anion_in_ωB97M-V": {"percent_on": {"Ru 4d": 81, "O 2p": 9, "C 2p": 9}, "rms_radius_Å": 1.4, "without_that_electron_it_is_a": "triplet"}}, "breaking": {"a_threshold_is": "The least energy that an electron has to bring, for two parts at rest in their lowest forms. An ion can appear later than that, since no barrier or rate of breaking is calculated, and attachment happens only at the molecule's resonances, which aren't calculated either. A negative threshold means that the step gives out energy. To break a bond into neutrals or an ion pair, an electron usually has to excite the molecule first, which can take several eV more than the energy given. Only the breaks that are listed were calculated, and another, such as one within a ligand or the loss of H2 or HX, may need less.", "breaks": [{"parts": [{"species": "RuH(CO)2", "name": "dicarbonylhydridoruthenium", "spins": {"RuH(CO)2": "doublet", "RuH(CO)2⁺": "singlet", "RuH(CO)2⁻": "singlet"}, "in_ωB97M-V_eV": {"adiabatic ionisation energy": 7.34, "adiabatic electron affinity": 1.52}}, {"species": "H", "name": "hydrogen atom", "spins": {"H": "doublet", "H⁺": "singlet", "H⁻": "singlet"}, "in_ωB97M-V_eV": {"adiabatic ionisation energy": 13.45, "adiabatic electron affinity": 0.76}}], "thresholds": [{"bond dissociation energy at 0 K": "RuH2(CO)2 → RuH(CO)2 + H", "eV": {"ωB97M-V": 2.9, "PBE0-D3(BJ)": 2.82, "r²SCAN-D4": 2.94, "B2GP-PLYP-D3(BJ)": 2.93, "CCSD(T)": 3.02}, "agreement": "They agree on its sign, and span 0.20 eV (7% of ωB97M-V's).", "of_which_eV": {"zero-point": -0.25, "spin–orbit": -0.01}}, {"dissociative ionisation": "e⁻ + RuH2(CO)2 → RuH(CO)2⁺ + H + 2 e⁻", "eV": {"ωB97M-V": 10.24, "PBE0-D3(BJ)": 10.25, "r²SCAN-D4": 10.4, "B2GP-PLYP-D3(BJ)": 10.35, "CCSD(T)": 10.35}, "agreement": "They agree on its sign, and span 0.16 eV (2% of ωB97M-V's).", "of_which_eV": {"zero-point": -0.17, "spin–orbit": 0.0}, "dissociation_energy_of_RuH2(CO)2⁺_into_these_in_ωB97M-V_eV": 2.29}, {"dissociative ionisation": "e⁻ + RuH2(CO)2 → RuH(CO)2 + H⁺ + 2 e⁻", "eV": {"ωB97M-V": 16.35, "PBE0-D3(BJ)": 16.45, "r²SCAN-D4": 16.55, "B2GP-PLYP-D3(BJ)": 16.51, "CCSD(T)": 16.63}, "agreement": "They agree on its sign, and span 0.28 eV (2% of ωB97M-V's).", "of_which_eV": {"zero-point": -0.25, "spin–orbit": -0.01}, "dissociation_energy_of_RuH2(CO)2⁺_into_these_in_ωB97M-V_eV": 8.4}, {"dissociative attachment": "e⁻ + RuH2(CO)2 → RuH(CO)2⁻ + H", "eV": {"ωB97M-V": 1.37, "PBE0-D3(BJ)": 1.14, "r²SCAN-D4": 1.11, "B2GP-PLYP-D3(BJ)": 0.73, "CCSD(T)": 1.04}, "agreement": "They agree on its sign, and span 0.64 eV (47% of ωB97M-V's).", "of_which_eV": {"zero-point": -0.29, "spin–orbit": 0.0}, "dissociation_energy_of_RuH2(CO)2⁻_into_these_in_ωB97M-V_eV": 2.78}, {"dissociative attachment": "e⁻ + RuH2(CO)2 → RuH(CO)2 + H⁻", "eV": {"ωB97M-V": 2.14, "PBE0-D3(BJ)": 2.23, "r²SCAN-D4": 2.26, "B2GP-PLYP-D3(BJ)": 2.42, "CCSD(T)": 2.3}, "agreement": "They agree on its sign, and span 0.28 eV (13% of ωB97M-V's).", "of_which_eV": {"zero-point": -0.25, "spin–orbit": -0.01}, "dissociation_energy_of_RuH2(CO)2⁻_into_these_in_ωB97M-V_eV": 3.54}, {"ion pair": "e⁻ + RuH2(CO)2 → RuH(CO)2⁺ + H⁻ + e⁻", "eV": {"ωB97M-V": 9.48, "PBE0-D3(BJ)": 9.67, "r²SCAN-D4": 9.72, "B2GP-PLYP-D3(BJ)": 9.84, "CCSD(T)": 9.63}, "agreement": "They agree on its sign, and span 0.36 eV (4% of ωB97M-V's).", "of_which_eV": {"zero-point": -0.17, "spin–orbit": 0.0}}]}, {"parts": [{"species": "RuH2(CO)", "name": "carbonyldihydridoruthenium", "spins": {"RuH2(CO)": "singlet", "RuH2(CO)⁺": "doublet", "RuH2(CO)⁻": "doublet"}, "in_ωB97M-V_eV": {"adiabatic ionisation energy, to RuH2(CO)⁺ (rearranged)": 7.95, "adiabatic electron affinity": 1.01}, "notes": ["RuH2(CO)⁺ has 1 new H–H contact at a bonding distance (0.91 Å).", "In the search's def2-SVP, the lowest form with the neutral's bonds is a doublet 0.4 eV higher, which may not be a minimum."]}, {"species": "CO", "name": "carbon monoxide", "spins": {"CO": "singlet", "CO⁺": "doublet"}, "in_ωB97M-V_eV": {"adiabatic ionisation energy": 14.21}, "notes": ["No form of CO⁻ was found that holds its electron and lies less than 1 eV above CO, in ωB97X-D3(BJ) and without zero-point energy."]}], "thresholds": [{"bond dissociation energy at 0 K": "RuH2(CO)2 → RuH2(CO) + CO", "eV": {"ωB97M-V": 1.59, "PBE0-D3(BJ)": 1.82, "r²SCAN-D4": 1.91, "B2GP-PLYP-D3(BJ)": 1.77, "CCSD(T)": 1.63}, "agreement": "They agree on its sign, and span 0.32 eV (20% of ωB97M-V's).", "of_which_eV": {"zero-point": -0.1, "spin–orbit": 0.0}}, {"dissociative ionisation": "e⁻ + RuH2(CO)2 → RuH2(CO)⁺ (rearranged) + CO + 2 e⁻", "eV": {"ωB97M-V": 9.53, "PBE0-D3(BJ)": 9.93, "r²SCAN-D4": 10.25, "B2GP-PLYP-D3(BJ)": 10.09, "CCSD(T)": 9.92}, "agreement": "They agree on its sign, and span 0.72 eV (8% of ωB97M-V's).", "of_which_eV": {"zero-point": -0.1, "spin–orbit": -0.01}, "dissociation_energy_of_RuH2(CO)2⁺_into_these_in_ωB97M-V_eV": 1.58}, {"dissociative ionisation": "e⁻ + RuH2(CO)2 → RuH2(CO) + CO⁺ + 2 e⁻", "eV": {"ωB97M-V": 15.8, "PBE0-D3(BJ)": 15.8, "r²SCAN-D4": 15.75, "B2GP-PLYP-D3(BJ)": 15.79, "CCSD(T)": 15.63}, "agreement": "They agree on its sign, and span 0.17 eV (1% of ωB97M-V's).", "of_which_eV": {"zero-point": -0.1, "spin–orbit": 0.0}, "dissociation_energy_of_RuH2(CO)2⁺_into_these_in_ωB97M-V_eV": 7.85}, {"dissociative attachment": "e⁻ + RuH2(CO)2 → RuH2(CO)⁻ + CO", "eV": {"ωB97M-V": 0.57, "PBE0-D3(BJ)": 0.8, "r²SCAN-D4": 0.88, "B2GP-PLYP-D3(BJ)": 0.71, "CCSD(T)": 0.57}, "agreement": "They agree on its sign, and span 0.31 eV (54% of ωB97M-V's).", "of_which_eV": {"zero-point": -0.23, "spin–orbit": -0.02}, "dissociation_energy_of_RuH2(CO)2⁻_into_these_in_ωB97M-V_eV": 1.98}, {"ion pair": "e⁻ + RuH2(CO)2 → RuH2(CO)⁻ + CO⁺ + e⁻", "eV": {"ωB97M-V": 14.79, "PBE0-D3(BJ)": 14.77, "r²SCAN-D4": 14.71, "B2GP-PLYP-D3(BJ)": 14.74, "CCSD(T)": 14.57}, "agreement": "They agree on its sign, and span 0.22 eV (1% of ωB97M-V's).", "of_which_eV": {"zero-point": -0.22, "spin–orbit": -0.02}}]}], "notes": ["In ωB97M-V the lowest dissociative ionisation here is e⁻ + RuH2(CO)2 → RuH2(CO)⁺ (rearranged) + CO + 2 e⁻, at 9.53 eV. It's the lowest in the other methods too.", "Of the thresholds given, the lowest whose ion keeps its own bonds is e⁻ + RuH2(CO)2 → RuH(CO)2⁺ + H + 2 e⁻, at 10.24 eV.", "In ωB97M-V the lowest dissociative attachment here is e⁻ + RuH2(CO)2 → RuH2(CO)⁻ + CO, at 0.57 eV. It's the lowest in the other methods too."]}, "structures": [{"species": "RuH2(CO)2", "spin": "singlet", "spins_relaxed": ["singlet", "triplet", "quintet"], "starts_relaxed": {"by the learned potential": 30, "by DFT": 16}, "in_ωB97X-D3(BJ)": {"parts": [{"part": "Ru", "count": 1, "Hirshfeld_charge_e": 0.25}, {"part": "H", "count": 2, "distances_Å": {"Ru–H": 1.547}, "Hirshfeld_charge_e": -0.07}, {"part": "CO", "count": 2, "distances_Å": {"Ru–C": 1.92}, "Hirshfeld_charge_e": -0.06}], "angles_degrees": {"C–Ru–C": [159], "C–Ru–H": [82, 83], "H–Ru–H": [89]}, "zero_point_energy_eV": 0.877, "harmonic_wavenumbers_cm⁻¹": "78 140 348 354 408 476 588 593 722 841 845 2102 2190 2207 2255", "atoms_Å": "Ru 0.000 0.000 0.000; H 1.175 -0.339 -0.947; H -0.805 0.525 -1.212; C -0.656 -1.695 -0.618; O -0.997 -2.640 -1.152; C 0.776 1.755 -0.074; O 1.247 2.766 -0.297"}}, {"species": "RuH2(CO)2⁺", "spin": "doublet", "⟨S²⟩_in_ωB97M-V": 0.75, "spins_relaxed": ["doublet", "quartet"], "starts_relaxed": {"by the learned potential": 28, "by DFT": 10}, "in_ωB97X-D3(BJ)": {"parts": [{"part": "Ru", "count": 1, "Hirshfeld_charge_e": 0.56, "Hirshfeld_spin": 0.97}, {"part": "H", "count": 2, "distances_Å": {"Ru–H": 1.631}, "Hirshfeld_charge_e": 0.06, "Hirshfeld_spin": 0.01}, {"part": "CO", "count": 2, "distances_Å": {"Ru–C": 2.006}, "Hirshfeld_charge_e": 0.15, "Hirshfeld_spin": 0.0}], "angles_degrees": {"C–Ru–C": [176], "C–Ru–H": [88], "H–Ru–H": [33]}, "zero_point_energy_eV": 0.866, "harmonic_wavenumbers_cm⁻¹": "84 89 304 320 325 391 531 532 549 732 994 2068 2254 2308 2482", "atoms_Å": "Ru 0.000 0.000 0.000; H 0.392 0.074 -1.581; H -0.472 0.416 -1.505; C -0.754 -1.827 -0.338; O -1.176 -2.840 -0.568; C 0.750 1.848 0.206; O 1.166 2.886 0.280"}}, {"species": "RuH2(CO)2⁻", "spin": "doublet", "⟨S²⟩_in_ωB97M-V": 0.76, "spins_relaxed": ["doublet", "quartet"], "starts_relaxed": {"by the learned potential": 24, "by DFT": 10}, "in_ωB97X-D3(BJ)": {"parts": [{"part": "Ru", "count": 1, "Hirshfeld_charge_e": 0.03, "Hirshfeld_spin": 1.01}, {"part": "H", "count": 2, "distances_Å": {"Ru–H": 1.706}, "Hirshfeld_charge_e": -0.22, "Hirshfeld_spin": 0.0}, {"part": "CO", "count": 2, "distances_Å": {"Ru–C": 1.88}, "Hirshfeld_charge_e": -0.29, "Hirshfeld_spin": -0.01}], "angles_degrees": {"C–Ru–C": [99], "C–Ru–H": [89, 172], "H–Ru–H": [83]}, "zero_point_energy_eV": 0.785, "harmonic_wavenumbers_cm⁻¹": "76 227 251 272 484 496 611 668 681 687 765 1674 1758 1970 2042", "atoms_Å": "Ru 0.000 0.000 0.000; H 1.113 -0.297 -1.259; H -0.953 0.638 -1.263; C -1.379 0.424 1.205; O -2.233 0.688 1.943; C 1.228 -0.748 1.211; O 1.990 -1.211 1.952"}}], "notes_on_the_results": {"doubts": ["ωB97M-V is 0.39 eV from CCSD(T) for e⁻ + RuH2(CO)2 → RuH2(CO)⁺ (rearranged) + CO + 2 e⁻, so the main value is unsure.", "The quartet of RuH2(CO)⁺ lies too close to its doublet to be sure of its spin."]}, "run_times": ["search over shapes, conformers and spins, with the learned potential OrbMol-v2, 2 runs (5 to 7 atoms): 27 to 42 s each on 4 vCPUs (AMD EPYC).", "ωB97X-D3(BJ) relaxations of a neutral species, with its vibrations, and its single points in four functionals and with spin–orbit coupling, and its ions at that structure, its Hartree–Fock orbitals and its dipole in small fields, in PySCF, 5 runs (1 to 7 atoms): 6 to 1,313 s each on 4 vCPUs (AMD EPYC, Intel Xeon).", "CCSD(T) in a quadruple-zeta basis, in PySCF, 12 runs (6 to 7 atoms): 117 to 1,654 s each on 16 vCPUs (AMD EPYC, Intel Xeon).", "search over the ions' shapes, conformers and spins, with the learned potential OrbMol-v2, 3 runs (5 to 7 atoms): 28 to 48 s each on 4 vCPUs (AMD EPYC, Intel Xeon).", "ωB97X-D3(BJ) relaxations of a cation, with its vibrations, and its single points in four functionals and with spin–orbit coupling, in PySCF, 5 runs (1 to 7 atoms): 4 to 663 s each on 4 vCPUs (AMD EPYC, Intel Xeon).", "ωB97X-D3(BJ) relaxations of an anion, with its vibrations, and its single points in four functionals and with spin–orbit coupling, in PySCF, 4 runs (1 to 7 atoms): 4 to 1,112 s each on 4 vCPUs (AMD EPYC, Intel Xeon).", "CCSD(T) in a quadruple-zeta basis, in PySCF, 5 runs (1 to 2 atoms): 4 to 11 s each on 4 vCPUs (AMD EPYC).", "CCSD(T) in a quadruple-zeta basis, in PySCF, 6 runs (5 atoms): 82 to 385 s each on 8 vCPUs (AMD EPYC, Intel Xeon).", "ωB97X-D3(BJ) relaxations of an anion, in PySCF (2 atoms): 14 s on 4 vCPUs (AMD EPYC)."]}